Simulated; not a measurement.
{"formula": "MnFe6Co5", "space_group": "Cmmm", "property": "relaxed structure and formation energy", "method": {"name": "r²SCAN", "program": "dft", "known_error": "On magnetic metals in our tests, it missed measured formation enthalpies by 0.08 eV per atom and volumes by 2% on average. Its competing phases and elements may have used any of our builds. Put on one zero, their energies agreed within 0.13 meV per atom in nine of ten, but about one magnetic run in fifty ended in another state."}, "notes": ["A learned potential took the relaxation's first steps, and DFT finished it. No distortion of lower symmetry was looked for, except any that an order of spins or orbitals brings, so the crystal may be unstable against one.", "The hull is built from a list of measured and predicted phases of these elements, in the same method. Most of those were relaxed by a learned potential and then loosely by DFT, which in a few left the potential's cell as it was.", "In our tests the cohesive energies of 22 transition metals missed by 0.4 eV per atom on average, and a compound carries its elements' errors in proportion.", "The states at the Fermi level are averaged over about 0.1 eV.", "A label such as Fe1 counts that element's sites, in the structure's order.", "The formation energy is relative to antiferromagnetic δ-Mn (lower in r²SCAN than its usual form), ferromagnetic bcc Fe and ferromagnetic fcc Co (lower in r²SCAN than its usual form).", "Our list of phases has no other structure of this formula, so none was compared.", "r²SCAN puts the magnetic metals Cr, Fe and Co too low in energy beside many of their compounds, so one that has been made can seem unstable, most of all where that element is among its competing phases. In our tests, the formation energies of CoSb, Co₂P, Zr₂Co, HfCo₂, FeGe, FeSi and Cr₃Si lay about 0.1 to 0.2 eV per atom above measured ones, but those of Pt's alloys with Cr or Fe (CrPt₃, FePt, FePt₃ and Fe₃Pt) lay about as far below.", "r²SCAN can give a metal moments that are too large, or that the real one lacks, and can choose the wrong order."], "values": {"formation_energy_eV_per_atom": -0.143, "energy_above_hull_meV_per_atom": 62, "cohesive_energy_eV_per_atom": 4.71, "band_gap_eV": 0.0, "states_at_fermi_level_per_eV_per_atom": 0.46, "unenhanced_sommerfeld_coefficient_mJ_per_K2_per_mol_of_atoms": 1.09, "density_g_per_cm3": 8.2, "volume_Å3_per_atom": 11.55, "magnetic_order": "ferromagnetic", "kind_of_order_is_decided_in_this_method": true, "net_moment_μB_per_formula_unit": 29.34, "dimensions_of_bonding": 3, "is_polar": false, "nearest_neighbours_Å": {"Fe–Co": 2.43, "Mn–Fe": 2.49}, "neighbours": {"Mn": "8 Fe (4 at 2.49 and 4 at 2.50 Å) and 6 Co (4 at 2.84 and 2 at 2.85 Å)", "Fe1": "6 Co (4 at 2.45 and 2 at 2.47 Å), 2 Mn at 2.49 Å and 6 Fe (1 at 2.78, 4 at 2.87 and 1 at 2.91 Å)", "Fe2": "7 Co at 2.43 to 2.48 Å, 1 Mn at 2.50 Å and 6 Fe (3 at 2.81, 2 at 2.87 and 1 at 2.88 Å)", "Co1": "8 Fe (4 at 2.45 and 4 at 2.48 Å), 2 Mn at 2.85 Å and 4 Co at 2.85 Å", "Co2": "8 Fe (4 at 2.47 and 4 at 2.48 Å), 2 Mn at 2.84 Å and 4 Co (2 at 2.85 and 2 at 2.87 Å)", "Co3": "8 Fe (2 at 2.43, 2 at 2.45 and 4 at 2.46 Å) and 6 Co (2 at 2.84 and 4 at 2.85 Å)"}, "lowest_mixture_of_other_formulas": [{"formula": "Fe9Co7", "space_group": "Pm-3m", "share_of_atoms": 0.75, "formation_energy_eV_per_atom": -0.205, "structure_is_from": "the Materials Project"}, {"formula": "Fe5Co3", "space_group": "Im-3m", "share_of_atoms": 0.125, "formation_energy_eV_per_atom": -0.182, "structure_is_from": "the Materials Project"}, {"formula": "Mn2Co", "space_group": "I4/mmm", "share_of_atoms": 0.125, "formation_energy_eV_per_atom": -0.227, "structure_is_from": "our own calculations"}], "energy_above_that_mixture_meV_per_atom": 62}, "structure": {"cell": {"a": 4.027, "b": 12.09, "c": 5.694}, "sites": [["Mn", "2a", 0, 0, 0], ["Fe", "4l", 0, 0.5, 0.2558], ["Fe", "8n", 0, 0.169, 0.2528], ["Co", "2d", 0, 0, 0.5], ["Co", "4i", 0, 0.3345, 0], ["Co", "4j", 0, 0.3331, 0.5]], "relaxed_in": "r²SCAN", "before_relaxation": {"source": "a calculated one from the Alexandria database", "space_group": "Cmmm", "cell": {"a": 4.029, "b": 12.1, "c": 5.689}, "sites": [["Mn", "2a", 0, 0, 0], ["Fe", "4l", 0, 0.5, 0.2511], ["Fe", "8n", 0, 0.1671, 0.2508], ["Co", "2d", 0, 0, 0.5], ["Co", "4i", 0, 0.3333, 0], ["Co", "4j", 0, 0.3334, 0.5]]}}, "notes_on_the_results": {"notes": ["The relaxed crystal is itself among the listed phases, one from Alexandria."]}, "run_times": {"relaxation_and_ground_state": ["The learned potential PET-OMat, first guess at the structure, which DFT may not use (12 atoms): 8 s on 4 vCPUs (Intel Xeon).", "r²SCAN single point, 22 runs (spin-polarised): from 14 s (12 atoms, 72 k-points) to 3.7 min (24 atoms, 160 k-points, light settings) on 4 vCPUs, summing to 23 min.", "r²SCAN single point, 3 runs (24 atoms, 160 k-points, spin-polarised, light settings): 9 to 13 s each on 16 vCPUs (AMD EPYC), summing to 34 s.", "r²SCAN single point (48 atoms, 96 k-points, spin-polarised, light settings): 4 s on one H100 GPU.", "r²SCAN relaxation, 2 runs (spin-polarised): 4 s (12 atoms, 320 k-points, 6 steps) and 6 s (24 atoms, 140 k-points, 8 steps) on one H100 GPU.", "r²SCAN relaxation, 3 runs (12 atoms, spin-polarised): from 21 s (270 k-points, 6 steps) to 27 s (576 k-points, 5 steps) on 16 vCPUs, summing to 72 s.", "r²SCAN relaxation (24 atoms, 140 k-points, spin-polarised, 2 steps): 3.8 min on 4 vCPUs (AMD EPYC 7R43).", "r²SCAN single point, 13 runs (12 atoms, 320 k-points, spin-polarised, light settings): 82 s to 4.0 min each on 16 vCPUs, summing to 31 min.", "r²SCAN single point, 9 runs (spin-polarised, light settings): from 52 s (12 atoms, 320 k-points) to 4.3 min (24 atoms, 160 k-points) on one H100 GPU, summing to 20 min.", "r²SCAN single point, 2 runs (24 atoms, 160 k-points, spin-polarised, light settings): 2.9 to 4.8 min each on 32 vCPUs (AMD EPYC).", "r²SCAN single point (24 atoms, 160 k-points, spin-polarised, light settings): 11 min on 4 vCPUs (AMD EPYC 9R45).", "r²SCAN single point, with its SCF unconverged, 19 runs (spin-polarised, light settings): from 3.4 min (12 atoms, 320 k-points) to 23 min (24 atoms, 160 k-points) on 4 vCPUs, summing to 3.0 h.", "r²SCAN single point, with its SCF unconverged (24 atoms, 160 k-points, spin-polarised, light settings): 4.6 min on 16 vCPUs (Intel Xeon).", "r²SCAN single point with band energies (12 atoms, 576 k-points, bands at 261 k-points, spin-polarised): 51 s on 16 vCPUs (AMD EPYC).", "Together these used 29 vCPU-hours and 20 min of an H100."]}}